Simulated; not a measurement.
{"formula": "Ra3Mn2RuO9", "space_group": "R3m", "property": "refractive index and optical absorption", "method": {"name": "r²SCAN+U by independent particles, moved to HSE06's gap, without excitons, local fields, phonons or spin–orbit coupling", "program": "dft", "known_error": "We have no test on magnets, and in our tests on 54 other crystals with direct gaps over 1.2 eV, it missed the refractive index measured below the gap by 3% on average."}, "notes": ["Spin–orbit coupling, which is left out, may change the gap and this spectrum.", "The onsets share the error of HSE06's gap. In our tests on 44 magnetic insulators of 3d metals, HSE06 missed the measured gap, mostly an edge of absorption, by 0.7 eV on average, and was usually too wide.", "The remaining notes are on the crystal's structure and ground state.", "Nearly all the compounds of Ra from which the hull is built are copies of like elements' compounds, so a missing competing phase is likelier than usual.", "The magnetic orders were compared without spin–orbit coupling, which is strong on Ru, and can change which is lowest.", "r²SCAN+U can choose the wrong magnetic order, or give one to a crystal that really has none."], "caution": "Some of these results are doubtful; see the notes after them.", "structure": {"cell": {"a": 5.834, "c": 21.452}, "sites": [["Ra", "3a", 0, 0, 0], ["Ra", "3a", 0, 0, 0.2175], ["Ra", "3a", 0, 0, 0.4363], ["Mn", "3a", 0, 0, 0.72], ["Mn", "3a", 0, 0, 0.8365], ["Ru", "3a", 0, 0, 0.6005], ["O", "9b", 0.143, 0.857, 0.7774], ["O", "9b", 0.1709, 0.8291, 0.5506], ["O", "9b", 0.1869, 0.8131, 0.3294]], "relaxed_in": "r²SCAN+U (U = 1.7 eV on Mn)", "starting_structure": "a guess, made by putting other elements into another crystal's structure, with its cell estimated from like compounds, by learned potentials and a fit to DFT's volumes"}, "values": {"refractive_index_at_long_wavelengths": 2.35, "electronic_permittivity": 5.5, "refractive_index_at_589_nm": 2.64, "refractive_index_at_589_nm_by_polarisation": {"across c": 2.53, "along c": 2.85}, "birefringence_at_long_wavelengths": 0.199, "birefringence_at_589_nm": 0.437, "abbe_number": null, "onset_of_direct_absorption_at_1_per_μm_eV": 2.1, "onset_above_band_gap_eV": 0.29, "onset_of_direct_absorption_at_10_per_μm_eV": 2.7, "direct_absorption_at_589_nm_per_μm": 1.4, "efficiency_of_an_ideal_solar_cell_0.5_μm_thick_by_direct_absorption_percent": 19.0}, "ground_state": {"method": "r²SCAN+U", "program": "dft", "energy_above_hull_meV_per_atom": 26, "magnetic_order": "antiferromagnetic", "kind_of_order_is_decided_in_this_method": false}, "notes_on_the_results": {"notes": ["Every transition is moved up by 1.36 eV, which makes the least direct gap 1.85 eV, as in HSE06. The band gap in HSE06 is 1.80 eV, and without phonons nothing is absorbed between the two.", "The transition across r²SCAN+U's least direct gap is forbidden or nearly so: its Kane energy 2|p|²/m is under 0.01 eV. No transition at that point up to 3.0 eV higher has a mean Kane energy of 1 eV.", "Some polarisation reaches 1 per μm at 1.86 eV, and at 2.13 eV all of them do, a spread of 0.28 eV. By axis, it is first reached at 2.11 eV across c and 2.09 eV along c. In between, the strongest absorption falls back to 0.39 per μm, at 2.06 eV.", "Up to 9 eV, the mean ε₂, smoothed by 0.1 eV, has 6 peaks, of which the lowest in energy and the most prominent are 0.55 at 2.2 eV, 2.3 at 2.8 eV, 4.9 at 4.4 eV and 6.0 at 5.8 eV.", "Light of 589 nm lies above the direct gap, so the index there is the real part of a complex one, which we haven't tested and which can change fast with the wavelength. The mean index rises by 0.2174 from 656 to 486 nm, for an Abbe number of 7.6, which doesn't count, since the crystal absorbs at or near those wavelengths.", "Sunlight (AM1.5G) offers 19.6 mA/cm² above the band gap of 1.80 eV, of which a film 500 nm thick on a mirror, with no reflection at its front, absorbs 13.8 by direct transitions. With only the radiative loss of a perfect absorber with that gap, a film's efficiency would be 19.0%. That is as uncertain as the absorption near the edge.", "The shift exceeds the gap that it corrects, so the strength of the absorption near the edge is uncertain. Where that absorption is strong, the index is uncertain too, even at long wavelengths. In a magnet one shift for all transitions is crude, and those within an ion's own shell, which colour many such crystals, are missing. Its magnetic order, with its orbitals, has less symmetry than the given structure, and so adds to any difference between polarisations. Domains, or warmth, would average that part out.", "The order of its spins splits polarisations that the given structure makes alike, so the spread of the onsets is unsure, and the birefringence may owe something to that order.", "HSE06 can hold up moments and open a false gap in a compound of a 4d or 5d metal that is really a metal, as many ruthenates and molybdates are.", "The remaining notes are on the crystal's structure and ground state.", "The magnetic order is in doubt, since the runs that ranked the orders may have filled the orbitals differently.", "In its magnetic order, a distortion strains the crystal by up to 0.7% and shifts atoms by up to 0.03 Å, which is averaged out in the structure that is given.", "The crystal has moments on Ru, which has no U, and in our tests on such compounds the gap in r²SCAN+U was typically a third of HSE06's."]}, "run_times": {"this_property": ["HSE06 single point with band energies (30 atoms, 12 k-points, bands at 3 k-points, spin-polarised): 48 s on 32 vCPUs (Intel Xeon).", "r²SCAN+U single point with independent-particle optics, 2 runs (30 atoms, 96 k-points, spin-polarised): 3.7 min (1 k-point for the optics, 95 empty bands) and 75 min (150 empty bands, k·p interpolation between the k-points) on 16 vCPUs.", "Together these used 22 vCPU-hours."]}}